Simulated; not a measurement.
{"defect": "interstitial O", "stack": "orthorhombic Hf₀.₅Zr₀.₅O₂ between TiN(111) electrodes with 5.6 more O per nm²", "series": ["Interstitial O, in a stack of orthorhombic Hf₀.₅Zr₀.₅O₂ between TiN(111) electrodes with 5.6 more O per nm², by its depth", "Interstitial O at the interface, for orthorhombic Hf₀.₅Zr₀.₅O₂ between electrodes, by the electrode", "Interstitials at interface 2, in a stack of orthorhombic Hf₀.₅Zr₀.₅O₂ between TiN(111) electrodes with 5.6 more O per nm², by the element"], "model": "The clean cell has 374 atoms and an area of 160 Å², with sides of 15.2 and 10.5 Å. It repeats the electrode and the oxide with no vacuum, so it's a shorted capacitor with two interfaces, whose outer planes of metal are 18.1 Å apart. The electrode is 7 atomic planes of rock-salt TiN(111), ending in Ti. It's strained by +1.6% and +1.3% in the plane, to fit the oxide, which has r²SCAN's lattice. The oxide has 9 O atoms beyond its formula for each interface. Its interior is polarised across the layers, from interface 2 towards interface 1, and its planes of Hf and Zr alternate. From interface 1 to 2, its planes of 12 cations have 20, 24, 25, 24, 24, 24 and 21 O atoms before, between and after them. The oxide's first layer at interface 1 is polarised the other way, which makes a head-to-head wall about 5 Å in, with an extra O atom. The learned potential PET-MAD annealed its faces from 2200 K, with springs that kept the electrode whole and the layers from mixing. r²SCAN took the lowest of 3 such stacks, tried 14 local disturbances on it (none of the last round lowered it by over 0.06 eV), and relaxed its atoms and period. It is one model, and a real interface has many structures. The Zr atoms at the head-to-head wall can trap electrons, which then count in the charge state of a defect beside them.", "method": "Plane-wave PAW DFT, with waves that fade out about a cutoff of 510 eV and end at 561, a shifted 2×2×1 k-mesh and 0.2 eV of Gaussian smearing, extrapolated to none. The meta-GGA r²SCAN relaxed all the atoms. The screened hybrid HSE06, the meta-GGA LAK and the GGA PBEsol are single points on its structures. Each functional's last run had a search for lower electronic states, and a free spin unless a note says otherwise. A hybrid gives the oxide the widest gap of these, and is the least suited to the metal. The learned potential PET-MAD tried it in 14 voids of this region, and relaxed 30 more starts around the best. r²SCAN relaxed 5 of the resulting forms. Before r²SCAN's lowest form was chosen, another learned potential relaxed 64 distortions of the best so far, and r²SCAN relaxed 1 of the new forms that it gave. The lattice is the clean stack's. Every formation energy includes r²SCAN's step to a 4×4×1 mesh, which is +0.01 eV. The oxide's band edges are its bulk's in the same functional, lined up by the potential at its inner atoms. The cell is neutral, so any charge on the defect comes from the electrodes, whose Fermi level sets it. Every value is for this cell's 6.3 × 10¹³ defects per cm², with no correction to a lone defect. Inside the oxide that density favours smaller charges, lowers a positive defect's levels and raises a negative one's. No value has vibrations or temperature.", "known_errors": "Against 10 measured barriers for electrons, in stacks with stoichiometric interfaces, HSE06 was 1.34 eV off on average (42% of their size), mostly too low. That failed our check, as it did no better between like cases than predicting no change. Against 8 measured barriers for electrons, in stacks with oxidised interfaces, HSE06 was 0.80 eV off on average (25% of their size), mostly too low. That failed our check, as it did no better between like cases than predicting no change. A defect's shift of the barrier had the measured sign in 9 of 9 cases in HSE06, as a median over sites, though 7 of those medians were under 0.1 eV. No formation energy or size of a shift was checked. Where this model's barriers differ from a real gate's, a defect inside the oxide can take another charge there, and its energy differs by about its charge times that. In r²SCAN, doubling the cell's area (at one k-point) lowered the formation energies of charged defects inside the oxide by 0.07 to 0.21 eV in HfO₂ (four cases, averaging 3.5% of their mean size) and by 0.4 to 0.5 eV in SiO₂ (three, 23%). It moved two in amorphous Al₂O₃ by −0.1 and +0.7 eV, the second of which had rebuilt the small cell's glass, and two at an interface by up to 0.06 eV. A harder search, from other random starts, agreed within 0.02 eV in 22 of 23 sampled cases, and lowered one O vacancy in a glass by 1.4 eV (23%). Both used only PET-MAD. Further starts from another learned potential lowered 5 of 50 cases by over 0.1 eV, by a median of 0.4 eV (19%) and up to 4.8, and the method says whether this case had those. No search annealed, so a lower form can still be missed, above all in a glass.", "notes": ["In LAK, r²SCAN and PBEsol the oxide's inner atoms hold a little charge at the Fermi level, in the tails of the electrode's states or in states of their own.", "The clean oxide has filled states of its own in its gap, 1.1 eV under the Fermi level in r²SCAN.", "With a free spin HSE06 makes a false magnet of this electrode (0.19 μB on its average atom), so its values here have no spin."], "conventions": "A formation energy exchanges atoms with O₂ molecules. Edges and peaks count from the Fermi level, and the near atoms' places from the defect, with z rising through the oxide from interface 1 to 2. The barrier runs from the Fermi level to the oxide's conduction edge. The bands' shift fades towards a far electrode because the two are shorted. The barrier's shift follows that of the bands back to the nearer interface, and a positive one raises the electrode's effective work function. A peak is one in the density of Kohn–Sham states on the oxide's atoms near the defect, between −5 and +2.8 eV, and isn't a charge transition level. An orbital of both spins that lay wholly on those atoms would count as two states.", "formation_energy_eV": {"HSE06": -3.84, "LAK": -3.73, "r²SCAN": -3.83, "PBEsol": -3.62}, "electron_barrier_of_the_clean_interface_eV": {"HSE06": 0.96, "LAK": 0.74, "r²SCAN": 0.75, "PBEsol": 0.64}, "shift_of_that_barrier_eV": {"HSE06": 0.29, "LAK": 0.25, "r²SCAN": 0.25, "PBEsol": 0.23}, "agreement_of_the_functionals": {"formation_energy": "the same sign in all, with a spread of 0.22 eV, or 6% of its mean size", "shift_of_the_barrier": "the same sign in all, with a spread of 0.06 eV, or 24% of its mean size"}, "relaxed_structure": {"r²SCAN": {"bonds_angstrom": {"O375": {"Ti3": 2.01, "Zr333": 2.18, "Ti18": 2.2, "Zr334": 2.28}}, "new_bonds_between_host_atoms_angstrom": {"Zr341–O371": 2.13}, "broken_bonds_angstrom": {"Ti3–O371": 3.73, "Ti18–O371": 3.47, "Ti19–O345": 2.7, "Ti19–O348": 2.88}, "largest_move_of_a_host_atom_angstrom": {"within 5 Å": 1.85, "beyond": 0.17}, "near_atoms_angstrom": {"O375": [0.0, 0.0, 0.0], "Ti3": [0.88, 1.05, 1.47], "Zr333": [1.56, -0.83, -1.28], "Ti18": [-0.62, -1.55, 1.43], "Zr334": [-0.79, 1.73, -1.25], "O322": [0.77, 0.82, -2.24], "O371": [-2.36, 0.86, -0.35], "O352": [2.57, 0.13, 0.31], "O374": [0.89, -2.5, 0.19], "N21": [0.86, -0.73, 2.62], "O346": [-2.1, -1.95, 0.07], "O347": [0.89, 2.76, 0.19], "Ti19": [-2.24, 1.06, 1.55], "O323": [0.16, -1.85, -2.28], "O311": [-1.81, 0.13, -2.69], "N40": [-0.7, 1.92, 2.56], "Ti2": [2.41, -1.66, 1.58]}}}, "other_minima_without_the_electronic_search": {"r²SCAN": [{"eV_higher": 0.52, "bonded_to": "three Ti and one Zr"}, {"eV_higher": 0.56, "bonded_to": "three Ti and one Zr"}]}, "electrons": {"HSE06": {"oxide_edges_nearest_the_defect_in_the_clean_stack_eV": {"valence": -4.61, "conduction": 0.96}, "those_edges_as_the_layer_of_defects_shifts_them_eV": {"valence": -4.41, "conduction": 1.16}, "peaks_that_it_adds_in_that_gap": "none found", "bader_electrons_gained_by_the_electrode": -0.67, "bader_charges": {"O375": -1.38, "Ti3": 1.89, "Zr333": 2.7, "Ti18": 1.9, "Zr334": 2.68}, "their_changes_from_the_clean_stack": {"Ti3": -0.01, "Zr333": 0.01, "Ti18": 0.05, "Zr334": -0.02}, "shift_of_the_oxide's_bands_eV_by_distance_from_that_interface": {"4 Å": 0.2, "7 Å": 0.21, "9 Å": 0.19, "12 Å": 0.14, "15 Å": 0.09}}, "LAK": {"oxide_edges_nearest_the_defect_in_the_clean_stack_eV": {"valence": -3.83, "conduction": 0.74}, "those_edges_as_the_layer_of_defects_shifts_them_eV": {"valence": -3.65, "conduction": 0.93}, "peaks_that_it_adds_in_that_gap": "none found", "bader_electrons_gained_by_the_electrode": -0.64, "bader_charges": {"O375": -1.37, "Ti3": 1.9, "Zr333": 2.68, "Ti18": 1.91, "Zr334": 2.66}, "their_changes_from_the_clean_stack": {"Ti3": -0.01, "Zr333": 0.02, "Ti18": 0.04, "Zr334": -0.02}, "spin_on_the_near_atoms_muB": 0.0, "shift_of_the_oxide's_bands_eV_by_distance_from_that_interface": {"4 Å": 0.17, "7 Å": 0.18, "9 Å": 0.16, "12 Å": 0.11, "15 Å": 0.07}}, "r²SCAN": {"oxide_edges_nearest_the_defect_in_the_clean_stack_eV": {"valence": -3.71, "conduction": 0.75}, "those_edges_as_the_layer_of_defects_shifts_them_eV": {"valence": -3.53, "conduction": 0.92}, "peaks_that_it_adds_in_that_gap": "none found", "bader_electrons_gained_by_the_electrode": -0.61, "bader_charges": {"O375": -1.35, "Ti3": 1.85, "Zr333": 2.65, "Ti18": 1.85, "Zr334": 2.63}, "their_changes_from_the_clean_stack": {"Ti3": -0.01, "Zr333": 0.02, "Ti18": 0.05, "Zr334": -0.02}, "spin_on_the_near_atoms_muB": 0.0, "shift_of_the_oxide's_bands_eV_by_distance_from_that_interface": {"4 Å": 0.17, "7 Å": 0.18, "9 Å": 0.16, "12 Å": 0.11, "15 Å": 0.07}}, "PBEsol": {"oxide_edges_nearest_the_defect_in_the_clean_stack_eV": {"valence": -3.24, "conduction": 0.64}, "those_edges_as_the_layer_of_defects_shifts_them_eV": {"valence": -3.08, "conduction": 0.8}, "peaks_that_it_adds_in_that_gap": "none found", "bader_electrons_gained_by_the_electrode": -0.55, "bader_charges": {"O375": -1.29, "Ti3": 1.75, "Zr333": 2.54, "Ti18": 1.76, "Zr334": 2.52}, "their_changes_from_the_clean_stack": {"Ti3": -0.01, "Zr333": 0.01, "Ti18": 0.04, "Zr334": -0.02}, "spin_on_the_near_atoms_muB": 0.0, "shift_of_the_oxide's_bands_eV_by_distance_from_that_interface": {"4 Å": 0.15, "7 Å": 0.16, "9 Å": 0.13, "12 Å": 0.09, "15 Å": 0.05}}}, "run_times": ["survey of an interstitial's places with the learned potential PET-MAD (375 atoms): 207 s on 16 vCPUs (Intel Xeon).", "search of the defect's forms with the learned potential PET-MAD (375 atoms): 736 s on 16 vCPUs (AMD EPYC).", "relaxation with r²SCAN, 7 runs (374 to 375 atoms): 123 to 826 s each on 32 vCPUs (AMD EPYC, Intel Xeon).", "single point with r²SCAN, 4 runs (374 to 375 atoms): 703 to 1,700 s each on 32 vCPUs (AMD EPYC).", "relaxations with a learned potential, and not DFT (375 atoms): 13 s on one shared H100.", "single point with HSE06, 3 runs (374 to 375 atoms): 131 to 2,319 s each on one H200.", "single point with LAK, 2 runs (374 to 375 atoms): 1,137 to 1,858 s each on 32 vCPUs (AMD EPYC).", "single point with PBEsol, 2 runs (374 to 375 atoms): 508 to 952 s each on 32 vCPUs (AMD EPYC)."]}